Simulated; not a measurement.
{"formula": "Sr2Cu2ZnO2Se2", "space_group": "I4/mmm", "property": "spin–orbit splittings at the band edges", "method": {"name": "r²SCAN with spin–orbit coupling", "program": "dft", "known_error": "In our tests on 11 semiconductors with no atom heavier than tellurium, r²SCAN's split-off energies were typically 5% under the measured ones (in Carrier and Wei, arXiv:cond-mat/0403409), while its gaps are usually too narrow, and its spin splittings have had only one test against measurement (Sakano et al., arXiv:1205.3005)."}, "notes": ["The bands, and so the gap, were made self-consistent with spin–orbit coupling, with no atom moved.", "The crystal has an inversion, which with time reversal keeps every level twofold, so no band's spins are split.", "The remaining notes are on the crystal's structure and ground state.", "r²SCAN binds monovalent Cu in oxides too weakly against divalent Cu and the metal, by about 0.1 eV for each Cu atom in our test against measurement. So it makes Cu₂O unstable against CuO and Cu, though the real one is stable.", "r²SCAN puts Cu's and Ag's filled d levels too high, so such a compound's gap is typically 0.6 to 1.1 eV too narrow, and can close."], "structure": {"cell": {"a": 4.051, "c": 18.444}, "sites": [["Sr", "4e", 0, 0, 0.4121], ["Cu", "4d", 0, 0.5, 0.25], ["Zn", "2a", 0, 0, 0], ["O", "4c", 0, 0.5, 0], ["Se", "4e", 0, 0, 0.1699]], "relaxed_in": "r²SCAN", "starting_structure": "a calculated one from the Alexandria database"}, "values": {"r²SCAN_gap_without_the_coupling_eV": 1.15, "r²SCAN_gap_with_the_coupling_eV": 1.1, "valence_top_at": "Γ", "conduction_bottom_at": "Γ", "valence_spin_splitting_meV": 0, "valence_spin_splitting_coefficient_α_eV_Å": 0, "conduction_spin_splitting_meV": 0, "conduction_spin_splitting_coefficient_α_eV_Å": 0}, "measured": ["Measured: band gap 2.16 eV (powder, diffuse reflectance)."], "ground_state": {"method": "r²SCAN", "program": "dft", "energy_above_hull_meV_per_atom": 20, "magnetic_order": "none"}, "notes_on_the_results": {"notes": ["Without the coupling, neither edge is a threefold level that lies clear of the other bands, so no split-off energy is given."]}, "run_times": {"this_property": ["r²SCAN+SOC single point with band energies (9 atoms, 64 k-points, with a search for the band edges over many further k-points): 15 s on 16 vCPUs (AMD EPYC)."]}}